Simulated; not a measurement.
{"formula": "Bi3PS3", "space_group": "P2_1/m", "property": "relaxed structure and formation energy", "method": {"name": "r²SCAN+rVV10", "program": "dft", "known_error": "On layered crystals in our tests, it missed measured formation enthalpies by 0.08 eV per atom and volumes by 1.9% on average. Its competing phases and elements may have used any of our builds. Put on one zero, their energies agreed within 0.13 meV per atom in nine of ten, but about one magnetic run in fifty ended in another state."}, "notes": ["The hull is built from a list of measured and predicted phases of these elements, in the same method. Most of those were relaxed by a learned potential and then loosely by DFT, which in a few left the potential's cell as it was.", "Without spin–orbit coupling, which lowers free atoms of Tl, Pb, Bi and Po, the cohesive energy is too high.", "A label such as Bi1 counts that element's sites, in the structure's order.", "Our list of phases has no other structure of this formula, so none was compared.", "Without spin–orbit coupling, the gap in r²SCAN+rVV10 of a compound of Pb, Bi or Po can be far wider than the real one, as it is in PbTe and Bi₂Te₃.", "With spin–orbit coupling a gap in r²SCAN+rVV10 is usually too narrow, so it needn't be nearer the real one than the gap without."], "caution": "Some of these results are doubtful; see the notes after them.", "structure": {"cell": {"a": 8.073, "b": 4.076, "c": 11.437, "beta": 99.78}, "sites": [["Bi", "2e", 0.0944, 0.25, 0.3549], ["Bi", "2e", 0.2275, 0.25, 0.8982], ["Bi", "2e", 0.5968, 0.25, 0.3552], ["P", "2e", 0.1687, 0.25, 0.6498], ["S", "2e", 0.0255, 0.25, 0.1279], ["S", "2e", 0.5409, 0.25, 0.124], ["S", "2e", 0.6688, 0.25, 0.6258]], "relaxed_in": "r²SCAN+rVV10", "before_relaxation": {"source": "a calculated one from the Alexandria database", "space_group": "P2_1/m", "cell": {"a": 8.335, "b": 4.084, "c": 11.594, "beta": 94.54}, "sites": [["Bi", "2e", 0.1265, 0.25, 0.3618], ["Bi", "2e", 0.1667, 0.25, 0.8836], ["Bi", "2e", 0.6278, 0.25, 0.3519], ["P", "2e", 0.1416, 0.25, 0.6356], ["S", "2e", 0.0767, 0.25, 0.1337], ["S", "2e", 0.6053, 0.25, 0.1243], ["S", "2e", 0.65, 0.25, 0.6181]]}}, "values": {"formation_energy_eV_per_atom": -0.253, "energy_above_hull_meV_per_atom": 71, "cohesive_energy_eV_per_atom": 3.17, "band_gap_eV": 0.66, "gap_is_direct": false, "least_direct_gap_eV": 0.67, "density_g_per_cm3": 6.75, "volume_Å3_per_atom": 26.49, "magnetic_order": "none", "formation_energy_with_spin_orbit_eV_per_atom": -0.138, "band_gap_with_spin_orbit_eV": 0.0, "states_at_fermi_level_with_spin_orbit_per_eV_per_atom": null, "dimensions_of_bonding": 2, "is_polar": false, "nearest_neighbours_Å": {"Bi–S": 2.56, "Bi–P": 2.79}, "neighbours": {"Bi1": "3 S (1 at 2.56 and 2 at 2.78 Å) and 3 P (2 at 2.94 and 1 at 3.32 Å)", "Bi2": "1 P at 2.80 Å and 6 S (4 at 2.81 to 2.86 and 2 at 3.29 to 3.32 Å)", "Bi3": "4 S (1 at 2.61, 2 at 2.99 and 1 at 3.05 Å) and 2 P at 2.79 Å [BiS₄P₂ octahedron, uneven bonds, angles 86 to 94°]", "P": "6 Bi (5 at 2.79 to 2.94 and 1 at 3.32 Å)", "S1 and S2": "4 Bi (3 at 2.56 to 2.86 and 1 at 3.29 to 3.32 Å)", "S3": "5 Bi (2 at 2.78, 2 at 2.99 and 1 at 3.05 Å)"}, "shortest_distances_of_other_pairs_Å": {"Bi–Bi": 3.99}, "lowest_mixture_of_other_formulas": [{"formula": "Bi2S3", "space_group": "Pnma", "share_of_atoms": 0.714, "formation_energy_eV_per_atom": -0.454, "structure_is_from": "the Materials Project"}, {"formula": "Bi", "share_of_atoms": 0.143}, {"formula": "P", "share_of_atoms": 0.143}], "energy_above_that_mixture_meV_per_atom": 71}, "notes_on_the_results": {"notes": ["DFT reaches this structure both by itself and after a learned potential has taken the relaxation's first steps. No distortion of lower symmetry was looked for, except any that an order of spins or orbitals brings, so the crystal may be unstable against one.", "The values with spin–orbit coupling rest on a further run, with no atom moved. All the others leave it out. In our tests on four compounds of Pb, formation energies lay 0.12 eV per atom below measured enthalpies on average without the coupling, and 0.03 below with it. Its states at the Fermi level have no value with spin–orbit coupling, since the mesh of k-points doesn't resolve so few.", "With a gap as narrow as this crystal's, r²SCAN+rVV10 can put the wrong valley lowest, as it does in Ge.", "The crystal's relaxation moved far from the starting structure.", "Through its 3 P and 3 S, Bi1 shares edges with 10 Bi, and corners with 6 Bi (Bi–S/P–Bi 139 to 179°). Through its 1 P and 6 S, Bi2 shares edges with 10 Bi, and corners with 3 Bi. Through its 2 P and 4 S, Bi3 shares edges with 10 Bi, and corners with 5 Bi (Bi–S/P–Bi 141 to 176°).", "The strongest bonds, judged by their lengths, form layers, and the shortest contact between those is Bi–S at 3.29 Å.", "The formation energy is relative to rhombohedral Bi, black P (measured enthalpies usually start from red P or else from white P, which lies higher) and orthorhombic S₈.", "No moments survive from a start with parallel spins.", "The band gap is indirect, from a point near k = (0.11, 0, −0.26) to a point near k = (0.08, 0, −0.18). At their nearest, the two edges' k-points lie 0.05 Å⁻¹ apart. The least direct gap lies at a point near k = (0.09, 0, −0.2). Here k is in the reciprocal axes of the conventional cell.", "With spin–orbit coupling any gap is at most 0.04 eV."]}, "run_times": {"relaxation_and_ground_state": ["The learned potential PET-MAD, first guess at the structure, which DFT may not use (14 atoms): 10 s on 4 vCPUs (AMD EPYC).", "r²SCAN+rVV10 single point, 3 runs (14 atoms): from 11 s (30 k-points) to 22 s (24 k-points, spin-polarised) on 4 vCPUs (AMD EPYC), summing to 50 s.", "r²SCAN+rVV10 relaxation, 4 runs (14 atoms): from 7 s (24 k-points, 2 steps) to 29 s (100 k-points, 9 steps) on 16 vCPUs (AMD EPYC), summing to 76 s.", "r²SCAN+rVV10 single point with band energies, 4 runs (14 atoms, 60 k-points): from 7 s (bands at 11 k-points) to 15 s (bands at 136 k-points) on 16 vCPUs (AMD EPYC), summing to 46 s.", "r²SCAN+rVV10+SOC single point with band energies (14 atoms, 30 k-points, bands at 17 k-points): 17 s on 16 vCPUs (AMD EPYC).", "r²SCAN+rVV10+SOC single point with density of states (14 atoms, 48 k-points, 384-point k-mesh for the density of states): 41 s on 16 vCPUs (AMD EPYC).", "Together these used 52 vCPU-minutes."]}}